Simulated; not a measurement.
{"series": "Capture at the levels of C_N–Li_Al in wurtzite AlN", "what_changes": "the charge", "about": "These values are gathered from the members' own records, and the series may have further members that aren't given here. A pair of members is compared in the methods that have both. The methods disagree on it if two put it in opposite orders, each by more than any stated margin, and it's otherwise too close to tell if one is within that margin. Signs are counted likewise. A percentage is null where the mean size is within the margin. Agreement between methods doesn't show that they're right.", "quantities": [{"quantity": "the level above the valence band, in eV", "methods_and_checks": ["DFT, in supercells of 120 to 224 sites, with the screened hybrid HSE06, r²SCAN with 1/ε∞ of exact exchange (DD-r²SCAN), the middle-range hybrid HISS and plain r²SCAN. Each has its own band edges and its own curves, along the line between the two charges' minima. A small v is a vacancy. HSE06's levels passed their lab check, missing 55 measured ones, mostly in Si, Ge and GaN, by 0.13 eV on average (10% of the gap), while HISS's and r²SCAN's failed it. HSE06's differences within a host missed by 0.14 eV, nearly their own mean size, its only three in oxides were about 0.4 eV too shallow, and no gate oxide or silicon nitride was checked."], "members": [{"member": "(0/-1)", "note": "0 is never the stable charge. Its own record has further notes. In C_N–Li_Al(0), C has left its site.", "HSE06": 1.06, "DD-r²SCAN": 1.44, "HISS": 1.4, "r²SCAN": 0.31}, {"member": "(-1/-2)", "note": "Its own record has further notes.", "HSE06": 2.26, "DD-r²SCAN": 2.6, "HISS": 2.63, "r²SCAN": 1.72}, {"member": "(-2/-3)", "note": "Its own record has further notes.", "HSE06": 4.0, "DD-r²SCAN": 4.6, "HISS": 4.57, "r²SCAN": 3.5}], "agreement": {"margin": 0.03, "all methods": {"on_each_member's_sign": {"disagree": 0}, "on_each_pair's_order": {"disagree": 0}}, "DD-r²SCAN against HSE06": {"on_each_member's_sign": {"disagree": 0}, "on_each_pair's_order": {"disagree": 0}, "mean_difference": 0.44, "mean_absolute_difference_as_percent_of_the_mean_size": 18.0, "mean_absolute_difference_in_changes_between_members_as_percent_of_their_mean_size": 8.8}, "HISS against HSE06": {"on_each_member's_sign": {"disagree": 0}, "on_each_pair's_order": {"disagree": 0}, "mean_difference": 0.427, "mean_absolute_difference_as_percent_of_the_mean_size": 17.5, "mean_absolute_difference_in_changes_between_members_as_percent_of_their_mean_size": 7.8}, "r²SCAN against HSE06": {"on_each_member's_sign": {"disagree": 0}, "on_each_pair's_order": {"disagree": 0}, "mean_difference": -0.597, "mean_absolute_difference_as_percent_of_the_mean_size": 24.5, "mean_absolute_difference_in_changes_between_members_as_percent_of_their_mean_size": 8.5}}}, {"quantity": "the mean of the two charges' relaxation energies, in eV", "methods_and_checks": ["DFT, in supercells of 120 to 224 sites, with the screened hybrid HSE06, r²SCAN with 1/ε∞ of exact exchange (DD-r²SCAN), the middle-range hybrid HISS and plain r²SCAN. Each has its own band edges and its own curves, along the line between the two charges' minima. A small v is a vacancy. These missed their lab check: 20 in HSE06, mostly in GaN, were too large by 0.17 eV on average (53% of their mean), as an offset and not a factor, though changes within a host were good to 28%."], "members": [{"member": "(0/-1)", "note": "0 is never the stable charge. Its own record has further notes. In C_N–Li_Al(0), C has left its site.", "HSE06": 1.3, "DD-r²SCAN": 1.39, "HISS": 1.5}, {"member": "(-1/-2)", "note": "Its own record has further notes.", "HSE06": 0.71, "DD-r²SCAN": 0.76, "HISS": 0.83, "r²SCAN": 0.61}, {"member": "(-2/-3)", "note": "Its own record has further notes.", "HSE06": 1.08, "DD-r²SCAN": 1.17, "HISS": 1.24, "r²SCAN": 1.04}], "agreement": {"margin": 0.03, "all methods": {"on_each_member's_sign": {"disagree": 0}, "on_each_pair's_order": {"disagree": 0}}, "DD-r²SCAN against HSE06": {"on_each_member's_sign": {"disagree": 0}, "on_each_pair's_order": {"disagree": 0}, "mean_difference": 0.0767, "mean_absolute_difference_as_percent_of_the_mean_size": 7.4, "mean_absolute_difference_in_changes_between_members_as_percent_of_their_mean_size": 6.8}, "HISS against HSE06": {"on_each_member's_sign": {"disagree": 0}, "on_each_pair's_order": {"disagree": 0}, "mean_difference": 0.16, "mean_absolute_difference_as_percent_of_the_mean_size": 15.5, "mean_absolute_difference_in_changes_between_members_as_percent_of_their_mean_size": 13.6}, "r²SCAN against HSE06": {"on_each_member's_sign": {"disagree": 0}, "on_each_pair's_order": {"disagree": 0}, "mean_difference": -0.07, "mean_absolute_difference_as_percent_of_the_mean_size": 7.8, "mean_absolute_difference_in_changes_between_members_as_percent_of_their_mean_size": 16.2}}}, {"quantity": "the classical barrier to capturing an electron, in eV, where the level is in the gap and the curves give one under 2.5", "methods_and_checks": ["DFT, in supercells of 120 to 224 sites, with the screened hybrid HSE06, r²SCAN with 1/ε∞ of exact exchange (DD-r²SCAN), the middle-range hybrid HISS and plain r²SCAN. Each has its own band edges and its own curves, along the line between the two charges' minima. A small v is a vacancy. These missed their lab check: half of 16 in HSE06 were 0.12 to 2.3 eV where the measured activation energy is under 0.09, so a high one doesn't show that the real capture is slow."], "members": [{"member": "(0/-1)", "note": "0 is never the stable charge. Its own record has further notes. In C_N–Li_Al(0), C has left its site. HSE06's is over 2.5."}, {"member": "(-1/-2)", "note": "Its own record has further notes."}, {"member": "(-2/-3)", "note": "Its own record has further notes."}]}, {"quantity": "the classical barrier to capturing a hole, in eV, where the level is in the gap and the curves give one under 2.5", "methods_and_checks": ["DFT, in supercells of 120 to 224 sites, with the screened hybrid HSE06, r²SCAN with 1/ε∞ of exact exchange (DD-r²SCAN), the middle-range hybrid HISS and plain r²SCAN. Each has its own band edges and its own curves, along the line between the two charges' minima. A small v is a vacancy. These missed their lab check: half of 16 in HSE06 were 0.12 to 2.3 eV where the measured activation energy is under 0.09, so a high one doesn't show that the real capture is slow."], "members": [{"member": "(0/-1)", "note": "0 is never the stable charge. Its own record has further notes. In C_N–Li_Al(0), C has left its site. HSE06's is not found, as the level stops moving. HISS's rests on an extended curve. In HSE06 the carrier moves to other atoms on the way to the valence band, and the curves follow it.", "HISS": 0.03}, {"member": "(-1/-2)", "note": "Its own record has further notes."}, {"member": "(-2/-3)", "note": "Its own record has further notes. HSE06's is over 2.5. r²SCAN's rests on an extended curve."}]}]}